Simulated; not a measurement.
{"step": "Ru(C6H6)(tmm)* → Ru(tmm)* + C6H6*", "covered_by": "O*, 16 in the cell, or 10.1 a nm²", "abbreviations": {"tmm": "trimethylenemethane, C4H6", "C6H6": "benzene, C6H6"}, "face": "Ru(0001)", "about": "Part of a network of reactions for the thermal atomic layer deposition of Ru on itself. The slab was cut from the crystal at rev-vdW-DF2's lattice (a = 2.711, c = 4.276 Å), and is 6.4 Å thick, with its lowest 50% of atoms held. In rev-vdW-DF2's tests of this slab with Cl, CO and an adatom, a finer k-mesh than the energies' moved an energy of adsorption by up to 0.01 eV (0.5%), a wider cell (where the site was the same) by 0.01 eV (0.6%), and more held layers by 0.07 eV (3.3%), where the percentages are of those energies' mean size.", "method": "Plane-wave PAW DFT in our DFT code. rev-vdW-DF2 made the structures and vibrations, from starts that learned potentials proposed, and r²SCAN+rVV10, optB88-vdW and RPBE are single points on those structures. optB88-vdW is close kin to rev-vdW-DF2, so their agreement shows little. RPBE has no dispersion, so it binds large fragments too weakly, to the slab and to each other. A star marks what is adsorbed. Energies are electronic, with no zero-point energy unless they say so. PET-MAD ran with D3 dispersion. The slab is Ru100, with its lowest 50 atoms held, in a cell of 1.59 nm² by 27.5 Å, with a dipole correction. Its k-mesh is 2×2 shifted for structures and 3×3 shifted for energies, which are extrapolated from a Gaussian smearing of 0.2 eV. Each energy had a search for lower electronic states. rev-vdW-DF2's also tested for a magnet, and the other methods have spin only where it found one. In a bond or a structure the slab's atoms are marked (s) and the layer's (l), and z is from the slab's highest atom under the layer alone. Atoms count as bonded within 1.22 times the sum of their covalent radii plus 0.1 Å, and hollows of different stacking aren't told apart. Wavenumbers are with the slab held still, so by the reduced mass the stretch of a bond to one of its atoms is too low, by up to about half where that atom is much the lighter. The layer is held still too, so the stretch of a heavy atom's bond to one of its light atoms can be several times too low. The layer's copies are spectators, and whatever the equation names is added to them. Every structure has that same count, which stay whole on the slab but are arranged anew, and its energy is taken against the layer alone, as its own search arranged it, which needn't be the lowest way. What is added can squeeze the spectators into the rest of a small cell, which can cost more than on a wide face at this coverage. Only a metal atom that is added, bare or in a complex, may bond to spectators, and not if one of its ligands is their like. Any other bond to one counts as another species, and so as another step. Whether such a layer would form, or last at a process's temperature, isn't tested here. Each reactant and product is at its lowest found, in a cell of its own with the whole layer. But Ru(C6H6)(tmm)* was sought by landing the free molecule, so a lower form may lie behind a barrier. A path may pass through such a form, and the values still count from the given one.", "the_layer_alone_in_rev-vdW-DF2": {"copies_by_their_bonds": {"O to 3 Ru": 16}}, "search": "The learned potential PET-MAD began 64 scans, tried tops in 192 further arrangements of the spectators, and refined the lowest. DFT tried 4 of its lowest paths, and a lower one may exist. Moves between sites, of the spectators too, are taken to be faster than the step.", "known_errors": ["Against 15 barriers of small molecules on Ru, Rh, Ir and NiAl, derived from measurements (three are those of functionals that match molecular beams, one of them RPBE), the mean absolute error was 0.41 eV (46% of the mean size) in rev-vdW-DF2, 0.50 (55%) in r²SCAN+rVV10, 0.35 (39%) in optB88-vdW and 0.16 (18%) in RPBE. On average rev-vdW-DF2 put the 7 from the gas 0.56 eV (77%) too low, the 5 splittings on the surface 0.29 eV (31%) too low and the 3 recombinations 0.28 eV (22%) too high. In rev-vdW-DF2, 29 differences between them of over 0.2 eV (0.87 on average) were 58% off, and 86% had the right sign. So rev-vdW-DF2 missed our pass mark (0.2 eV and 25%, with differences under 50% off and 85% right in sign). RPBE met it. Trends between faces are barely tested. No measured case had a halogen, a precursor or a large ligand, or was on Mo or a silicide.", "In all 26 whole reactions that were checked against tabulated enthalpies (of metal halides, carbonyls and RuO₄), all four methods put the way from the gaseous precursor to the film too far uphill, by a mean 1.6 to 1.9 eV a molecule (47% to 57% of the mean size). Their spread doesn't show this error, and how it's shared among the steps is unknown.", "That check is of clean faces. Among spectators only two values were checked, water's binding among O on Ru and CO's barrier to burning among O on Rh (with 0.44 of a layer, against the measured 0.5), and the mean absolute error was 0.18 eV (20% of the mean size) in rev-vdW-DF2, 0.33 (37%) in r²SCAN+rVV10, 0.18 (21%) in optB88-vdW and 0.27 (30%) in RPBE. These are too few for a pass.", "A lower arrangement may exist. A fragment that is no step's reactant has seldom had such a start.", "Of 161 random states and tops on covered faces, a search twice as long from another seed found one lower by over 0.1 eV for 29 (18%), by 1.12 eV at most, and only a higher one for 25. It found one for 1 of the 2 that had none.", "In 14 random cases with no spin in the narrower cells, VASP's r²SCAN+rVV10 gave the saddles' heights over their two ends within 0.008 eV of this program's on average (1.0% of their mean size), and 0.04 eV at worst."], "outcome": "On the lowest proposed path DFT couldn't converge this step's saddle, so the barrier is only an estimate, which may be too high or too low. The top is no stationary point: DFT relaxed it with its reacting coordinates held where PET-MAD's path was highest, and with springs on any other bond within the adsorbate that was about to part. ", "in_rev-vdW-DF2": {"apart": {"Ru(C6H6)(tmm)*": "C to 1 Ru"}, "at_the_top": {"bonds_to_the_slab_Å": "none, and the nearest contact is 2.74 Å", "own_bonds_Å": {"Ru1–C2": 2.16, "Ru1–C5": 2.06, "C2–C5": 1.44, "Ru1–C6": 2.22, "C5–C6": 1.43, "Ru1–C9": 2.27, "C5–C9": 1.43, "Ru1–C12": 2.23, "Ru1–C14": 2.33, "C12–C14": 1.42, "Ru1–C16": 2.47, "C14–C16": 1.41, "Ru1–C18": 2.38, "C16–C18": 1.41, "Ru1–C20": 2.29, "C18–C20": 1.42, "Ru1–C22": 2.22, "C12–C22": 1.42, "C20–C22": 1.42}, "bader_charge_e": 0.7, "bader_charges_e": {"Ru1": 0.73, "C2": -0.1, "C5": -0.05, "C6": -0.12, "C9": -0.12, "C12": -0.07, "C14": -0.06, "C16": -0.04, "C18": -0.07, "C20": -0.07, "C22": -0.06}, "work_function_eV": {"the_layer_alone": 6.42, "with_it": 4.46}, "moment_of_the_cell_μB": 0.61, "wavenumbers_cm-1": "29 39 48 50 68 88 125 143 159 213 263 289 312 337 379 393 407 430 451 587 592 607 706 722 742 756 806 846 860 881 900 928 930 932 946 958 975 989 997 1003 1008 1010 1023 1134 1137 1143 1320 1323 1352 1365 1427 1435 1440 1456 1458 1496 1501 3029 3048 3051 3091 3102 3106 3112 3117 3121 3121 3139 3148", "to_the_nearest_spectators_Å": ["H7–O(l) 2.28", "H19–O(l) 2.40", "H17–O(l) 2.42"], "structure_Å": "Ru1 0.00 0.00 4.19; C2 0.55 1.41 5.72; H3 -0.32 1.84 6.23; H4 1.35 1.03 6.36; C5 0.86 1.86 4.40; C6 1.90 1.07 3.80; H7 2.15 1.20 2.75; H8 2.72 0.74 4.44; C9 -0.31 2.18 3.65; H10 -1.14 2.66 4.17; H11 -0.24 2.40 2.59; C12 0.48 -1.78 5.44; H13 1.39 -1.89 6.02; C14 0.40 -2.30 4.12; H15 1.25 -2.82 3.67; C16 -0.81 -2.20 3.40; H17 -0.89 -2.68 2.42; C18 -1.88 -1.43 3.90; H19 -2.79 -1.32 3.29; C20 -1.83 -0.91 5.21; H21 -2.67 -0.36 5.62; C22 -0.66 -1.12 5.98; H23 -0.60 -0.70 6.99; O(l) 1.57 2.70 1.13; O(l) -3.76 -2.06 1.23; O(l) 0.30 -4.39 1.20"}}, "notes": ["The clean face's top is no saddle.", "The two faces' tops are bound in unlike ways, so their difference includes a change of path.", "In RPBE the reactant lies above the free molecule at this structure, so barriers and rates from that state mean little there."], "run_times": ["a search for a fragment's layers with the learned potential PET-MAD (137 atoms): 3,325 s on 16 vCPUs (AMD EPYC).", "anneals by molecular dynamics, and relaxations with a learned potential, and not DFT (116 atoms): 103 s on one shared H100.", "relaxations with a learned potential, and not DFT (116 atoms): 1 s on one shared H100.", "rev-vdW-DF2 relaxation of a slab in our DFT code, 4 runs (116 atoms): 72 to 121 s each on 16 vCPUs (AMD EPYC).", "rev-vdW-DF2 single point on a slab in our DFT code, with a search for lower electronic states, 3 runs (116 atoms): 77 to 1,006 s each on 16 vCPUs (AMD EPYC).", "a search for a fragment's poses with the learned potential PET-MAD (123 atoms): 1,322 s on 16 vCPUs (AMD EPYC).", "a search for a step's saddles with the learned potential PET-MAD, 2 runs (123 to 139 atoms): 6,724 to 7,072 s each on 16 vCPUs (AMD EPYC).", "a search for a fragment's poses among spectators with the learned potential PET-MAD (139 atoms): 347 s on 16 vCPUs (Intel Xeon).", "rev-vdW-DF2 search for a saddle and its ends in our DFT code, with the learned potential PET-MAD choosing the steps (139 atoms): 18,203 s on 16 vCPUs (AMD EPYC).", "r²SCAN+rVV10 single point on a slab in our DFT code, with a search for lower electronic states (116 atoms): 572 s on 16 vCPUs (AMD EPYC).", "optB88-vdW single point on a slab in our DFT code, with a search for lower electronic states (116 atoms): 109 s on 16 vCPUs (AMD EPYC).", "RPBE single point on a slab in our DFT code, with a search for lower electronic states (116 atoms): 77 s on 16 vCPUs (AMD EPYC).", "rev-vdW-DF2 single point on a slab in our DFT code, with a search for lower electronic states (139 atoms): 484 s on 32 vCPUs (AMD EPYC).", "r²SCAN+rVV10 single point on a slab in our DFT code, with a search for lower electronic states (139 atoms): 749 s on 32 vCPUs (AMD EPYC).", "optB88-vdW single point on a slab in our DFT code, with a search for lower electronic states (139 atoms): 1,339 s on 32 vCPUs (Intel Xeon).", "RPBE single point on a slab in our DFT code, with a search for lower electronic states (139 atoms): 315 s on 32 vCPUs (AMD EPYC).", "rev-vdW-DF2 force constants of an adsorbate by finite differences in our DFT code, 4 runs (139 atoms): 3,595 to 11,677 s each on 16 vCPUs (AMD EPYC, Intel Xeon)."]}